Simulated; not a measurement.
{"film": "amorphous In–Ga oxide (In:Ga = 1:2)", "defect": "an oxygen vacancy", "method": "Plane-wave PAW DFT in VASP 6.6.1, with the potentials In_d, Ga_d_GW, Zn, O and H, at 450 eV, in a periodic amorphous cell of about 72 metal atoms, made self-consistent at the one k-point (¼, ¼, ¼). Each run begins with a rough one in PBEsol, which in a charged cell gives a BRMIX warning, as it starts from neutral atoms. Every run is a single point at a structure that r²SCAN relaxed in our DFT code, in a cell that a learned potential had quenched. A defect's structure is a minimum from a search about one site. It needn't be the lowest there, nor its charge the stable one. The cell has one defect for about 100 O, and a uniform background cancels any charge. Its O are matched to the perfect film's by the least movement, which also names any vacant site, and a distance from the defect is from the nearest of that site and its H. r²SCAN and LAK are meta-GGAs, and HSE06 is a screened hybrid. A hyperfine coupling, as ESR or ENDOR sees it, is between the cell's one unpaired electron and a nucleus, with the atoms at rest, scalar relativity and no spin–orbit coupling. It has an isotropic (Fermi contact) part and a dipolar one, and its principal values include both. The core's polarisation is included for O, and left out for the metals. The nuclear g-factors are 5.586 for ¹H, −0.758 for ¹⁷O, 1.231 for ¹¹⁵In, 1.344 for ⁶⁹Ga and 0.350 for ⁶⁷Zn, from PySCF's table. An atom's spin is that within its own sphere, so the atoms' spins add up to less than one, and H's small sphere holds only about 37% of a neutral H atom's. The spread is the share of the atoms over which the spin lies, by the participation ratio of their spins' sizes. The pattern's standard deviation is that in field of all the ESR lines together, resolved splittings included, from the couplings of all the cell's In, Ga and H, taken as those isotopes, over all directions, at a g of 2 and in a much greater field. It isn't one line's width, and where one nucleus gives most of it, ESR may see separate lines. In, Ga and Zn count as bonded to O within 2.65, 2.35 and 2.5 Å, and to H within 2.45, 2.2 and 2.25, and H to O within 1.3.", "film's_making": "The film is modelled by 8 cubic, periodic and stoichiometric cells of 180 atoms, with no surface and no hydrogen of their own. A learned potential cooled each from a melt, at 10 K/ps from 1,900 to 700 K, at no pressure. r²SCAN relaxed the cells to zero pressure, though a cube keeps a shear stress of about 1 GPa, and aged them: it put a vacancy (neutral, and +2) or a proton at each O, or a hydride beside each metal atom, relaxed, undid that and relaxed again, and kept any form that was over 0.04 eV lower with no O–O or metal–metal bond. A wider search can still find lower ones. A sputtered or ALD film isn't made so, and its structure may differ.", "known_errors": "Such a form is almost never the stable one, and many sites have none. Of about 2,100, 99% lay over the mean of the two neighbouring charges in HSE06, and a neutral H atom by 1.7 to 3.2 eV. In eight small radicals in r²SCAN, each element's largest principal values were on average within 3% of those of PySCF with all electrons. In another, whose spin lies in a p orbital of O, r²SCAN's isotropic part there was 50% too large, and HSE06's 4%. At a Zn with spin in its d shell, the core's term that is left out can exceed the isotropic coupling. In six defects' cells in r²SCAN, four k-points moved the largest isotropic coupling by at most 3%, though in three the gap closed, so a larger cell, which wasn't tried, might not hold the electron so. LAK's and HSE06's values are at r²SCAN's structure, and would differ at their own. No second code has repeated a film.", "lab_check": "Against the largest principal values at ten nuclei, of interstitial Zn in ZnSe, H in CaF₂, muonium in MgO and the radicals ZnH, GaO and InO, HSE06's median miss was 5%, with eight within 30%, which passes our bars of 15% and three quarters. r²SCAN's was 5%, and LAK's 6%. But the only Ga and In among them, in GaO and InO, were 46 and 68% too small in HSE06, 30 and 44% in r²SCAN, and 10 and 12% in LAK. We found no measured coupling of a vacancy, or in a film.", "series": "Hyperfine couplings: oxygen vacancies in amorphous In–Ga oxide (In:Ga = 1:2)", "cell": {"name": "cell 4, site 116, from a later search", "atoms_with_no_defect": "In24 Ga48 O108", "side_Å": 13.1, "film's_density_g/cm³": 5.82}, "charge": "+1", "metals_about_the_vacant_site_in_the_perfect_film": "InGa2", "atoms_within_4_Å_of_the_defect_or_described_below,_by_their_numbers_in_this_cell,_xyz_in_Å": "the vacant site: 0.00 0.00 0.00; Ga 69: 1.08 1.27 0.06; In 22: -0.77 -0.26 -1.99; O 136: 1.56 0.31 1.62; Ga 24: 0.41 -0.96 2.25; O 79: -0.25 -2.24 1.12; O 127: 2.56 1.13 -1.06; O 109: 0.38 1.52 -2.59; O 175: 0.67 2.91 0.74; In 18: 0.75 -2.96 -0.68; O 157: -0.82 -2.39 -1.91; O 102: -2.75 -1.67 -0.05; O 95: 2.62 -1.95 0.06; O 170: 1.87 -0.76 -2.63; O 91: -2.71 0.49 -2.06; Ga 31: 3.30 -0.64 -1.15; O 167: -0.61 -0.46 3.68; In 3: -2.26 -2.66 1.71; O 151: -1.37 3.39 -1.39; In 19: 3.36 -0.80 2.05; In 10: -2.85 -3.21 -1.50", "electrons": "one more than O²⁻, OH⁻, H⁻ and H₂ need", "spin's_spread": {"r²SCAN": 0.044, "LAK": 0.044, "HSE06": 0.04}, "atom_with_the_most_spin_in_its_sphere": {"r²SCAN": "Ga 69", "LAK": "Ga 69", "HSE06": "Ga 69"}, "nuclei,_which_are_any_H_and_the_atoms_with_the_most_spin_or_contact_density": [{"nucleus": "⁶⁹Ga of atom 69", "neighbours": "O at 1.82, 1.87 and 1.90 Å; nearest metal Ga at 3.11 Å", "from_the_defect_Å": 1.67, "in_the_perfect_film": "O at 1.81, 1.84, 1.86 and 1.91 Å; nearest metal Ga at 2.78 Å", "moved_from_there_Å": 0.26, "spin_in_s,_p_and_d": {"r²SCAN": "0.072 0.087 0.008", "LAK": "0.072 0.085 0.007", "HSE06": "0.072 0.088 0.009"}, "isotropic_coupling_MHz": {"r²SCAN": 1382, "LAK": 1388, "HSE06": 1352}, "principal_values_MHz": {"r²SCAN": [1323, 1325, 1497], "LAK": [1326, 1328, 1510], "HSE06": [1293, 1295, 1469]}}, {"nucleus": "¹¹⁵In of atom 22", "neighbours": "O at 2.08, 2.10, 2.13 and 2.20 Å; nearest metal Ga at 3.16 Å", "from_the_defect_Å": 2.15, "in_the_perfect_film": "O at 2.05, 2.09, 2.14, 2.25 and 2.25 Å; nearest metal Ga at 3.04 Å", "moved_from_there_Å": 0.14, "spin_in_s,_p_and_d": {"r²SCAN": "0.047 0.043 0.010", "LAK": "0.047 0.046 0.009", "HSE06": "0.053 0.044 0.010"}, "isotropic_coupling_MHz": {"r²SCAN": 1382, "LAK": 1285, "HSE06": 1467}, "principal_values_MHz": {"r²SCAN": [1330, 1331, 1485], "LAK": [1230, 1231, 1394], "HSE06": [1411, 1413, 1578]}}, {"nucleus": "¹⁷O of atom 109", "neighbours_(and_how_many_O_each_metal_has)": "Ga at 1.84 Å (4 O), Ga at 1.85 Å (4 O), In at 2.20 Å (4 O)", "from_the_defect_Å": 3.03, "in_the_perfect_film": "Ga at 1.84 Å (4 O), Ga at 1.85 Å (4 O), In at 2.14 Å (5 O)", "moved_from_there_Å": 0.02, "spin_in_s,_p_and_d": {"r²SCAN": "0.009 0.065 0.000", "LAK": "0.009 0.066 0.000", "HSE06": "0.009 0.064 0.000"}, "isotropic_coupling_MHz": {"r²SCAN": -79, "LAK": -81, "HSE06": -81}, "principal_values_MHz": {"r²SCAN": [-65, -66, -105], "LAK": [-68, -68, -106], "HSE06": [-67, -68, -107]}}, {"nucleus": "¹⁷O of atom 157", "neighbours_(and_how_many_O_each_metal_has)": "In at 2.08 Å (5 O), In at 2.13 Å (4 O), In at 2.23 Å (6 O)", "from_the_defect_Å": 3.17, "in_the_perfect_film": "Ga at 1.93 Å (4 O), In at 2.17 Å (5 O), In at 2.25 Å (5 O), In at 2.37 Å (6 O)", "moved_from_there_Å": 0.17, "spin_in_s,_p_and_d": {"r²SCAN": "0.003 0.047 0.000", "LAK": "0.003 0.048 0.000", "HSE06": "0.003 0.047 0.000"}, "isotropic_coupling_MHz": {"r²SCAN": -21.6, "LAK": -22.6, "HSE06": -21.3}, "principal_values_MHz": {"r²SCAN": [-12.4, -12.6, -39.8], "LAK": [-13.8, -14.2, -39.9], "HSE06": [-11.9, -12.2, -39.7]}}, {"nucleus": "¹¹⁵In of atom 19", "neighbours": "O at 2.07, 2.10, 2.16, 2.21, 2.41 and 2.47 Å; nearest metal Ga at 2.88 Å", "from_the_defect_Å": 4.02, "in_the_perfect_film": "O at 2.08, 2.10, 2.12, 2.28, 2.28 and 2.48 Å; nearest metal Ga at 2.87 Å", "moved_from_there_Å": 0.12, "spin_in_s,_p_and_d": {"r²SCAN": "0.004 0.001 0.000", "LAK": "0.004 0.001 0.001", "HSE06": "0.004 0.001 0.000"}, "isotropic_coupling_MHz": {"r²SCAN": 122, "LAK": 99, "HSE06": 106}, "principal_values_MHz": {"r²SCAN": [120, 120, 125], "LAK": [97, 97, 102], "HSE06": [104, 104, 110]}}, {"nucleus": "¹¹⁵In of atom 10", "neighbours": "O at 2.10, 2.11, 2.21, 2.23, 2.36 and 2.46 Å; nearest metal Ga at 3.15 Å", "from_the_defect_Å": 4.54, "in_the_perfect_film": "O at 2.09, 2.09, 2.20, 2.26, 2.32 and 2.37 Å; nearest metal Ga at 3.10 Å", "moved_from_there_Å": 0.19, "spin_in_s,_p_and_d": {"r²SCAN": "0.001 0.000 0.000", "LAK": "0.001 0.000 0.000", "HSE06": "0.001 0.000 0.000"}, "isotropic_coupling_MHz": {"r²SCAN": 33.9, "LAK": 25.3, "HSE06": 33.7}, "principal_values_MHz": {"r²SCAN": [33.0, 33.6, 35.1], "LAK": [24.5, 25.1, 26.4], "HSE06": [32.8, 33.3, 35.1]}}], "ESR_pattern's_standard_deviation_mT": {"whole": {"r²SCAN": 153.0, "LAK": 143.7, "HSE06": 160.6}, "without_the_nucleus_that_adds_most": {"r²SCAN": 56.9, "LAK": 56.6, "HSE06": 55.4}}, "run_times": ["r²SCAN single point with spin, and hyperfine couplings, in VASP (179 atoms): 1,480 s on 16 vCPUs (AMD EPYC).", "LAK single point with spin, and hyperfine couplings, in VASP (179 atoms): 2,553 s on 16 vCPUs (AMD EPYC).", "HSE06 single point with spin, and hyperfine couplings, in VASP (179 atoms): 4,794 s on 32 vCPUs (AMD EPYC)."]}